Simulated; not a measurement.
{"formula": "Sr2PbUS6", "space_group": "R3", "property": "refractive index and optical absorption", "method": {"name": "r²SCAN+rVV10 by independent particles, moved to HSE06's gap, without excitons, local fields, phonons or spin–orbit coupling", "program": "dft", "known_error": "In our tests on 54 crystals with direct gaps over 1.2 eV, it missed the refractive index measured below the gap by 3% on average, while Abbe numbers were about a quarter too high, and absorption near the edge was often only half the measured."}, "notes": ["The onsets share the error of HSE06's gap. In our three tests on gaps that end in an empty f level, HSE06 without spin–orbit coupling lay 0 to 1.1 eV above the measured optical gap.", "The remaining notes are on the crystal's structure and ground state.", "Without spin–orbit coupling, the gap in r²SCAN+rVV10 of a compound of Pb, Bi or Po can be far wider than the real one, as it is in PbTe and Bi₂Te₃.", "With spin–orbit coupling a gap in r²SCAN+rVV10 is usually too narrow, so it needn't be nearer the real one than the gap without."], "caution": "Some of these results are doubtful; see the notes after them.", "values": {"refractive_index_at_long_wavelengths": 2.64, "electronic_permittivity": 6.97, "refractive_index_at_589_nm": 3.3, "refractive_index_at_589_nm_by_polarisation": {"across c": 3.31, "along c": 3.3}, "birefringence_at_long_wavelengths": 0.001, "birefringence_at_589_nm": 0.007, "abbe_number": null, "onset_of_direct_absorption_at_1_per_μm_eV": 1.99, "onset_above_band_gap_eV": 0.48, "onset_of_direct_absorption_at_10_per_μm_eV": 2.31, "direct_absorption_at_589_nm_per_μm": 3.7, "efficiency_of_an_ideal_solar_cell_0.5_μm_thick_by_direct_absorption_percent": 17.2}, "structure": {"cell": {"a": 7.243, "c": 18.287}, "sites": [["Sr", "3a", 0, 0, 0], ["Sr", "3a", 0, 0, 0.4883], ["Pb", "3a", 0, 0, 0.2115], ["U", "3a", 0, 0, 0.702], ["S", "9b", 0.0128, 0.3998, 0.4435], ["S", "9b", 0.0694, 0.6946, 0.2826]], "relaxed_in": "r²SCAN+rVV10", "starting_structure": "a calculated one from the Alexandria database"}, "ground_state": {"method": "r²SCAN+rVV10", "program": "dft", "energy_above_hull_meV_per_atom": 85, "magnetic_order": "none"}, "notes_on_the_results": {"notes": ["Every transition is moved up by 1.03 eV, which makes the least direct gap 1.71 eV, as in HSE06. The band gap in HSE06 is 1.51 eV, and without phonons nothing is absorbed between the two.", "The transition across r²SCAN+rVV10's least direct gap, at Γ, is forbidden or nearly so: its Kane energy 2|p|²/m is under 0.01 eV. No transition at that point up to 3.0 eV higher has a mean Kane energy of 1 eV.", "Some polarisation reaches 1 per μm at 1.97 eV, and at 2.10 eV all of them do, a spread of 0.13 eV. By axis, it is first reached at 2.10 eV across c and 1.97 eV along c.", "Up to 9 eV, the mean ε₂, smoothed by 0.1 eV, has peaks of 5.8 at 2.5 eV, 9.0 at 3.0 eV, 5.9 at 4.9 eV and 7.0 at 6.5 eV.", "Light of 589 nm lies above the direct gap, so the index there is the real part of a complex one, which we haven't tested and which can change fast with the wavelength. The mean index doesn't rise from 656 nm to 486, where it is 3.05 and 2.94, so it has no Abbe number.", "Sunlight (AM1.5G) offers 28.6 mA/cm² above the band gap of 1.51 eV, of which a film 500 nm thick on a mirror, with no reflection at its front, absorbs 15.7 by direct transitions. With only the radiative loss of a perfect absorber with that gap, a film's efficiency would be 17.2%. That is as uncertain as the absorption near the edge.", "The shift exceeds the gap that it corrects, so the strength of the absorption near the edge is uncertain. With an empty 5f shell, the real absorption can begin far under HSE06's gap. UO₃'s begins about 1 eV under it (Wei et al., Chem. Sci. 16, 6744, 2025), and uranyl salts absorb from 2.5 eV (Skrodzki et al., Sci. Rep. 8, 11629, 2018), though our HSE06 gives UO₂F₂ a gap of 5.0 eV. If p, d or f levels of Pb and uranium form a band edge, spin–orbit coupling mixes them, which can brighten a weak or forbidden transition, though not one that parity forbids, and can shrink the spread between polarisations. r²SCAN+rVV10 misplaces the f levels of uranium, so the transitions from or to them are unreliable.", "Spin–orbit coupling, which is left out, narrows the least direct gap by 0.29 eV, and may move the onsets by as much. The absorption at 589 nm could then be much stronger. A solar cell's efficiency could be far from this one."]}, "run_times": {"this_property": ["HSE06 single point (10 atoms, 4×4×4 k-mesh): 65 s on 16 vCPUs (Intel Xeon).", "r²SCAN+rVV10 single point with independent-particle optics (10 atoms, 5×5×5 k-mesh, 114 bands, k·p interpolation between the k-points): 1.8 min on 4 vCPUs (Intel Xeon).", "r²SCAN+rVV10 single point with independent-particle optics (10 atoms, 5×5×5 k-mesh, 1 k-point for the optics, 38 empty bands): 99 s on 4 vCPUs (Intel Xeon).", "Together these used 31 vCPU-minutes."]}}